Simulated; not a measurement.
{"formula": "CuOF2", "space_group": "C2/m", "property": "altermagnetism and spin splitting", "method": {"name": "r²SCAN+rVV10", "program": "dft", "known_error": "Its classing of a given order agreed with a second analysis for all 137 antiferromagnets in our tests, so it is as sure as the calculated order and structure."}, "notes": ["The remaining notes are on the crystal's structure and ground state.", "Without a U, the gap in r²SCAN+rVV10 of a compound with moments on an open d shell can be several times too narrow.", "r²SCAN+rVV10 can choose the wrong magnetic order, or give one to a crystal that really has none."], "caution": "The crystal's structure or ground state is in some doubt; see the notes after the results.", "structure": {"cell": {"a": 6.237, "b": 2.897, "c": 11.504, "beta": 106.7}, "sites": [["Cu", "4i", 0.1973, 0, 0.3273], ["O", "4i", 0.0384, 0, 0.9576], ["F", "4i", 0.2127, 0, 0.7562], ["F", "4i", 0.3982, 0, 0.591]], "relaxed_in": "r²SCAN+rVV10", "starting_structure": "a calculated one from the Alexandria database"}, "values": {"is_altermagnet": false, "largest_spin_moment_within_a_sphere_μB": 0.76}, "ground_state": {"method": "r²SCAN+rVV10", "program": "dft", "energy_above_hull_meV_per_atom": 63, "magnetic_order": "antiferromagnetic"}, "notes_on_the_results": {"notes": ["In the calculated order, spins are opposed in all of the Cu–Cu pairs at 2.90 Å and in half at 3.44 Å. The real crystal's pattern can be another.", "It isn't an altermagnet, since a translation takes one spin's atoms to the other's, which makes the two spins' bands the same at every k-point. None of the orders that were searched is one.", "The remaining notes are on the crystal's structure and ground state.", "The crystal's relaxation moved far from the starting structure.", "In its magnetic order, a distortion strains the crystal by up to 0.3% and shifts atoms by up to 0.02 Å, which is averaged out in the structure that is given."]}}